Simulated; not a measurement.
{"formula": "CaMn(CO3)2", "space_group": "R-3", "property": "magnetic ground state among collinear orders", "method": {"name": "r²SCAN+U (U = 1.7 eV on Mn)", "program": "dft", "known_error": "On oxides and halides with a U in our tests, it told rightly whether a magnet has a net moment or is an antiferromagnet in 158 of 184, missed measured ordered moments by 0.3 μB on average, and gave an order to 10 of 11 that really have none. Its competing phases and elements may have used one too. Put on one zero, their energies agreed within 0.13 meV per atom in nine of ten, but about one magnetic run in fifty ended in another state."}, "notes": ["The moments are spins alone, and a site's is that within a sphere whose radius is about 0.4 of its atom's shortest bond.", "In our tests on oxides of divalent Mn or Ni, the gap in r²SCAN with a U was mostly too narrow, by up to 1.8 eV.", "The nearest spins form triangles, whose three spins can't all be opposed. So a non-collinear order, which this search leaves out, may be lower."], "caution": "Some of these results are doubtful; see the notes after them.", "values": {"magnetic_order": "antiferromagnetic", "kind_of_order_is_decided_in_this_method": true, "net_moment_μB_per_formula_unit": 0.0, "site_moments_μB": {"Mn": [4.3, -4.3]}, "list_of_orders": [{"order": "the ground state's order (spins opposed in 2/3 of the Mn–Mn pairs at 4.89 Å and 1/3 at 6.12 Å)", "energy_meV_per_magnetic_atom": -2.0}, {"order": "spins opposed in 2/3 of the Mn–Mn pairs at 4.89 Å and 2/3 at 6.12 Å", "energy_meV_per_magnetic_atom": -2.0}, {"order": "parallel spins", "energy_meV_per_magnetic_atom": 0}, {"order": "spins opposed in none of the Mn–Mn pairs at 4.89 Å and all at 6.12 Å", "energy_meV_per_magnetic_atom": 0.0}]}, "structure": {"cell": {"a": 4.891, "c": 16.289}, "sites": [["Ca", "3a", 0, 0, 0], ["Mn", "3b", 0, 0, 0.5], ["C", "6c", 0, 0, 0.2454], ["O", "18f", 0.0195, 0.2722, 0.2462]], "relaxed_in": "r²SCAN+U (U = 1.7 eV on Mn)", "starting_structure": "a calculated one from the Open Quantum Materials Database"}, "ground_state": {"method": "r²SCAN+U", "program": "dft", "energy_above_hull_meV_per_atom": 0}, "notes_on_the_results": {"notes": ["By their coarse meshes of k-points, the list's energies can be several meV off.", "Spins are opposed in 2/3 of the Mn–Mn pairs at 4.89 Å and in 1/3 at 6.12 Å. The spins form alternating (101) layers, 4.1 Å apart.", "This is the lowest state found from four collinear starts. The list's distances and energies, per Mn, are from rougher runs with fewer k-points, on the structure relaxed from parallel spins. With the full k-points, and relaxed only where that promised a gain, this state lies 2.0 meV per Mn below parallel spins. Relaxing this order promised next to no gain, so its structure is the one to which the parallel start relaxed."]}}